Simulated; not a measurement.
{"subject": "Diffusion of one Al adatom on Al(111) with Si in a quarter of its top layer", "series": ["Adatoms on Al(111) with Si in a quarter of its top layer, in which the adatom changes", "Al adatoms on Al(111), with a solute in a quarter of its top layer, in which the solute changes"], "substrate": "The cell has Al₆₀Si₄ and one adatom, in 11.28 × 11.28 Å at 60°, and is 22.4 Å high. It was cut from the fcc crystal (a = 3.990 Å in r²SCAN+rVV10), with close-packed rows along x, and its lowest 32 atoms are held. The added element's arrangement is a chosen model, p(2×2), and wasn't compared with others, such as mixed, clustered or misfitted ones. The clean slab was relaxed in each semilocal method, also from one random shake, which found nothing lower by over 0.02 eV. No other reconstruction was tried, whatever the real face does.", "method": {"r²SCAN+rVV10": "Plane-wave PAW in the DFT code, with a cutoff of 450 eV (the middle of a smooth one), 3 × 3 k-points centred on Γ, Gaussian smearing of 0.15 eV extrapolated to zero, and a dipole correction. Sites and saddles were run without spin, unless a test of each found a lower magnetic state. Each site and saddle is converged to 0.03 eV/Å on DFT's own forces, and each saddle's DFT curvature along its path is negative or nearly zero, unless a doubt says otherwise. Forces had an SCF tolerance of 1e-6 eV an atom, which is looser than the default. Each energy had the default, and the program's search for lower electronic states.", "PBEsol": "Converged in the same way at its own lattice constant (+0.6%), with a cutoff of 420 eV. Its points began at r²SCAN+rVV10's, and it had no search of its own for other sites or paths.", "RPBE": "Converged in the same way at its own lattice constant (+1.9%), with a cutoff of 420 eV. Its points began at r²SCAN+rVV10's, and it had no search of its own for other sites or paths.", "search": "The learned potential PET-MAD-S v1.6.0 and then PET-OMAD-S v1.0.0, corrected to this case's 31 r²SCAN+rVV10 points, proposed the structures. From 9 unlike places it found 3 sites and traced 6 paths between sites, and 6 exchanges with one surface atom, of which DFT followed the lowest if it came within about 0.6 eV of the hops. Every energy here is DFT's, but which sites a saddle joins, and the stability of each point in other directions, rest on that corrected potential.", "left_out": "The energies have no zero-point or thermal part, and no spin–orbit coupling. The cell is neutral, and the surface has no defects but those named."}, "known_errors": ["No measurement on a strained, capped, alloyed or partly covered metal was compared. Against 87 measured barriers on flat faces, mostly of metals, r²SCAN+rVV10's median error is 26% (0.08 eV), more often too high than too low, which misses our mark of 20%. Between cases that share an adatom or a substrate and differ by over 0.1 eV, it has the right order in 169 of 186 pairs, with a mean error of 47% of the mean difference. The measurements have errors too, and those of different laboratories sometimes differ severalfold. On the 67 that all three have, the median errors are 25% in r²SCAN+rVV10, 26% in PBEsol and 19% in RPBE.", "Against 26 measured adsorption energies of metal atoms, nearly all on metals, r²SCAN+rVV10's median error is 26% (0.53 eV; always guessing the measured median gives 15%), and it binds too strongly in 21. That misses our mark of 10%.", "A harder search from other starts, begun on another potential, was made for 24 random cases of this sort. It changed none of 31 barriers by over 0.03 eV, and 2 more had a value in only one of the searches. Rearranged structures are only met by chance, and it met one over 0.1 eV below the usual search's lowest in 1 of those cases. In one its lowest site was 1.6 eV (20%) higher.", "In 15 random cases on flat metals, two more layers with a finer k-mesh and more vacuum changed barriers by a mean of 0.01 eV (2% of their mean size) and at most 0.03 eV, and adsorption energies by a mean of 0.04 eV (1% or less of their mean size) and at most 0.14 eV. In 1 case the larger cell gave no barrier. In one more the two cells' lowest sites were unlike structures, 2.8 eV apart.", "In 11 random cases on flat metals, a wider cell changed barriers by a mean of 0.01 eV (3% of their mean size) and at most 0.07 eV, and adsorption energies by a mean of 0.04 eV (1% of their mean size) and at most 0.11 eV. In one more the two cells' lowest sites were unlike structures, 1.1 eV apart."], "meanings": "An adsorption energy is from the clean slab and the free atom, and is negative where the atom binds. A barrier for hopping is the highest saddle on the lowest route that was found from the adatom's lowest site to a copy of it, less that site's energy. A structure counts as rearranged, and not as a site, if an atom of the slab has left its place, or if the adatom lies over 2 Å below where it would touch the slab from above (by covalent radii). In an exchange the adatom takes a surface atom's place, and that atom becomes the adatom. Its barrier also counts from the lowest site.", "energies_eV": {"barrier for hopping, in the easiest direction": {"r²SCAN+rVV10": 0.302, "PBEsol": 0.306, "RPBE": 0.263}, "barrier for exchange with a surface atom": {"r²SCAN+rVV10": 0.577, "PBEsol": 0.532, "RPBE": 0.375}, "adsorption energy": {"r²SCAN+rVV10": -3.068, "PBEsol": -3.22, "RPBE": -2.683}}, "agreement_between_methods": ["The barrier for hopping spans 0.043 eV among these 3 methods, or 15% of their mean size.", "The adsorption energy spans 0.537 eV among these 3 methods, or 18% of their mean size.", "Of the easiest hop and exchange, the easiest hop is lower in r²SCAN+rVV10, PBEsol and RPBE.", "They agree on the sign of each energy that more than one of them gives."], "rates_per_second": {"about": "At 25, 100, 250 and 400 °C, for crossing one copy of that saddle from the site that its barrier counts from, by transition-state theory with no tunnelling or recrossing. Every method takes r²SCAN+rVV10's prefactors, which treat the adatom alone, on a held slab, as a quantum harmonic oscillator. The prefactors haven't been checked against measurements, and an error of 0.1 eV in a barrier changes a rate 49-fold at 25 °C and 5.6-fold at 400 °C.", "hopping, in the easiest direction": {"prefactor": "3.5e12, 3.4e12, 3.4e12, 3.4e12 (from vibrations of 3.4, 6.0 and 7.1 THz at the site, and 6.1 and 6.8 THz across the saddle)", "r²SCAN+rVV10": "2.7e7, 2.9e8, 4.2e9, 1.9e10", "PBEsol": "2.3e7, 2.5e8, 3.9e9, 1.8e10", "RPBE": "1.2e8, 9.7e8, 1.0e10, 3.7e10", "fastest_over_slowest": "5.3, 3.8, 2.6, 2.1"}, "exchange with a surface atom": {"prefactor": "3.5e12, 3.4e12, 3.4e12, 3.4e12 (assumed to be that for hopping in the easiest direction, so these rates may be tenfold off or more)", "r²SCAN+rVV10": "6.1e2, 5.5e4, 9.5e6, 1.6e8", "PBEsol": "3.5e3, 2.2e5, 2.6e7, 3.6e8", "RPBE": "1.6e6, 3.0e7, 8.4e8, 5.3e9", "fastest_over_slowest": "2.6e3, 5.3e2, 88, 33"}}, "routes_in_r²SCAN+rVV10": {"barrier for hopping, in the easiest direction": "Routes of this height span the whole plane. On the corrected potential one of them has 3 moves, of 1.0, 2.4 and 2.4 Å, and advances by (-2.8, 4.9) Å.", "barrier for exchange with a surface atom": "On the corrected potential the Si atom that is pushed out ends 4.5 Å from where the adatom was."}, "sites_and_saddles_in_r²SCAN+rVV10": {"lowest site": {"place": "0.3 Å from a bridge", "nearest_neighbours_A": "1 Si at 2.49, 1 Al at 2.62, 1 Al at 2.79, 1 Al at 2.93", "height_over_the_clean_slab's_outermost_atom_A": 1.72, "most_displaced_atom_of_the_slab": "Si, by 0.31 Å", "adatom's_Hirshfeld_moment_muB": 0.0, "change_in_the_work_function_eV": 0.05, "atoms_around_the_adatom_A": "Al 0.00 0.00 0.00; Si 1.48 0.22 -1.99; Al -1.92 0.15 -1.77; Al -0.24 -2.23 -1.66; Al -0.22 2.42 -1.63; Al 2.65 -2.34 -1.73; Al -0.23 -0.65 -4.01; Al 2.67 2.64 -1.74"}, "saddle of the hop": {"energy_over_the_lowest_site_eV": 0.302, "place": "a bridge", "nearest_neighbours_A": "2 Al at 2.57, 1 Al at 2.89", "height_over_the_clean_slab's_outermost_atom_A": 1.92, "most_displaced_atom_of_the_slab": "Al, by 0.23 Å", "adatom's_Hirshfeld_moment_muB": 0.0, "change_in_the_work_function_eV": 0.04, "adatom's_rough_share_of_the_motion_along_the_path": 0.85, "atoms_around_the_adatom_A": "Al 0.00 0.00 0.00; Al 0.89 1.37 -1.98; Al -0.75 -1.45 -1.98; Al -1.94 1.13 -1.83; Si 2.08 -1.20 -2.03; Al -0.62 0.36 -4.23; Si -0.65 3.73 -2.11; Si -3.55 -1.30 -2.11; Al 0.79 -3.79 -1.95; Al 3.68 1.21 -1.95"}, "saddle of the exchange": {"energy_over_the_lowest_site_eV": 0.577, "nearest_neighbours_A": "1 Si at 2.40, 1 Al at 2.58, 1 Al at 2.61, 1 Al at 2.96", "height_over_the_clean_slab's_outermost_atom_A": 1.59, "most_displaced_atom_of_the_slab": "Si, by 1.79 Å, with its neighbours 1 Al at 2.40, 1 Al at 2.41, 1 Al at 2.46, 1 Al at 2.71 Å", "adatom's_Hirshfeld_moment_muB": 0.0, "change_in_the_work_function_eV": 0.07, "adatom's_rough_share_of_the_motion_along_the_path": 0.09, "atoms_around_the_adatom_A": "Al 0.00 0.00 0.00; Si 2.06 -1.14 -0.43; Al -0.64 1.93 -1.60; Al -1.95 -0.72 -1.59; Al 2.14 1.34 -1.54; Al -0.53 -3.15 -1.61; Al 0.86 0.90 -3.90; Al -3.43 1.75 -1.62; Al -0.47 -1.51 -3.87"}, "end of the exchange": {"energy_over_the_lowest_site_eV": -0.348, "nearest_neighbours_A": "1 Si at 2.43, 1 Al at 2.67, 1 Al at 2.70, 1 Al at 2.75, 1 Al at 2.80, 1 Al at 2.81, 1 Al at 2.82, 1 Al at 2.84, 1 Al at 2.88", "height_over_the_clean_slab's_outermost_atom_A": -0.09, "most_displaced_atom_of_the_slab": "Si, by 2.33 Å, with its neighbours 1 Al at 2.42, 1 Al at 2.43, 1 Al at 2.65, 1 Al at 2.84 Å", "place": "in the place of the atom that it pushed out", "adatom's_Hirshfeld_moment_muB": 0.0, "change_in_the_work_function_eV": 0.18, "atoms_around_the_adatom_A": "Al 0.00 0.00 0.00; Si 1.70 0.14 1.73; Al -2.67 -0.02 0.08; Al -1.21 -0.86 -2.25; Al 0.22 1.63 -2.21; Al -1.28 2.49 0.05; Al 1.67 -2.25 0.20; Al -1.26 -2.52 0.06; Al 1.65 2.30 0.20; Al 1.65 -0.81 -2.22; Al 3.42 0.02 0.03; Al -2.61 1.61 -2.25; Al 0.24 -3.25 -2.23; Al 3.07 1.62 -2.22"}, "other site 1": {"energy_over_the_lowest_site_eV": 0.221, "place": "an hcp hollow (above an atom of the second layer)", "nearest_neighbours_A": "3 Al at 2.62", "height_over_the_clean_slab's_outermost_atom_A": 2.0, "most_displaced_atom_of_the_slab": "Si, by 0.09 Å", "adatom's_Hirshfeld_moment_muB": 0.0, "change_in_the_work_function_eV": 0.07, "atoms_around_the_adatom_A": "Al 0.00 0.00 0.00; Al 1.48 0.85 -1.99; Al -1.49 0.85 -1.99; Al -0.01 -1.71 -1.99; Si -0.01 3.33 -2.20; Si 2.88 -1.67 -2.20; Si -2.90 -1.67 -2.20"}}, "clean_surface": {"work_function_eV": {"r²SCAN+rVV10": 4.18, "PBEsol": 4.13, "RPBE": 3.98}}, "free_atom": {"moment_muB": {"r²SCAN+rVV10": 1.0, "PBEsol": 1.0, "RPBE": 1.0}}, "run_times": ["r²SCAN+rVV10 relaxation of a bulk metal in the DFT code (1 atoms): 7 s on 8 vCPUs (AMD EPYC).", "r²SCAN+rVV10 relaxation of a clean slab (64 atoms): 75 s on 16 vCPUs (AMD EPYC).", "search for sites and paths on the learned potential PET-MAD-S v1.6.0 (65 atoms): 366 s on 8 vCPUs (AMD EPYC).", "r²SCAN+rVV10 single points that steer the search in the DFT code, 6 runs (65 atoms): 22 to 131 s each on 16 vCPUs (Intel Xeon, Intel Xeon 6975P-C).", "search for sites and paths on the learned potential PET-OMAD-S v1.0.0, corrected to the DFT points so far, 4 runs (65 atoms): 147 to 373 s each on 8 vCPUs (AMD EPYC).", "r²SCAN+rVV10 points that settle a minimum, and its search for lower states, in the DFT code, 3 runs (65 atoms): 78 to 309 s each on 16 vCPUs (AMD EPYC, Intel Xeon).", "r²SCAN+rVV10 points that settle a saddle, and its search for lower states, in the DFT code, 2 runs (65 atoms): 187 to 304 s each on 16 vCPUs (Intel Xeon, Intel Xeon 6975P-C).", "r²SCAN+rVV10 single point of a clean slab, with the search for lower states, in the DFT code (64 atoms): 114 s on 16 vCPUs (Intel Xeon).", "r²SCAN+rVV10 states of a free atom in the DFT code (1 atoms): 222 s on 8 vCPUs (AMD EPYC).", "r²SCAN+rVV10 single points for the adatom's vibrations in the DFT code, 2 runs (65 atoms): 65 to 71 s each on 16 vCPUs (AMD EPYC).", "PBEsol relaxation of a bulk metal in the DFT code (1 atoms): 5 s on 8 vCPUs (AMD EPYC).", "PBEsol relaxation of a clean slab, 2 runs (64 atoms): 8 to 46 s each on 16 vCPUs (AMD EPYC).", "PBEsol single point of a clean slab, with the search for lower states, in the DFT code (64 atoms): 115 s on 16 vCPUs (Intel Xeon).", "PBEsol states of a free atom in the DFT code (1 atoms): 65 s on 8 vCPUs (AMD EPYC).", "PBEsol points that settle a minimum, and its search for lower states, in the DFT code, 2 runs (65 atoms): 74 to 92 s each on 16 vCPUs (AMD EPYC 9755, Intel Xeon).", "PBEsol points that settle a saddle, and its search for lower states, in the DFT code, 2 runs (65 atoms): 68 to 161 s each on 16 vCPUs (AMD EPYC, Intel Xeon).", "RPBE relaxation of a bulk metal in the DFT code (1 atoms): 6 s on 8 vCPUs (AMD EPYC).", "RPBE relaxation of a clean slab, 2 runs (64 atoms): 19 to 158 s each on 16 vCPUs (Intel Xeon).", "RPBE single point of a clean slab, with the search for lower states, in the DFT code (64 atoms): 140 s on 16 vCPUs (Intel Xeon).", "RPBE states of a free atom in the DFT code (1 atoms): 41 s on 8 vCPUs (AMD EPYC).", "RPBE points that settle a minimum, and its search for lower states, in the DFT code, 2 runs (65 atoms): 99 to 119 s each on 16 vCPUs (AMD EPYC 9755, Intel Xeon).", "RPBE points that settle a saddle, and its search for lower states, in the DFT code, 2 runs (65 atoms): 73 to 147 s each on 16 vCPUs (AMD EPYC 9755, Intel Xeon)."]}